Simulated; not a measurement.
{"formula": "NaUI4Cl2", "space_group": "C2", "property": "electric field gradients and quadrupole couplings", "method": {"name": "r²SCAN+U (U = 1 eV on uranium)", "program": "dft", "known_error": "In our tests on 74 crystals, none a known magnet or with a U, 83 quadrupole couplings lay typically 10% from the measured ones, but small ones can be far off, and in four salts with nearly degenerate d orbitals Fe's Mössbauer splittings were mostly 1.6 to 3 times too large."}, "notes": ["The gradients are for atoms at rest. Vzz is the tensor's principal value of largest size. A coupling is the size of eQVzz/h, for the isotope's tabulated quadrupole moment Q (Stone, IAEA, INDC(NDS)-0833, 2021). A site's number counts its element's sites in the structure's order.", "Spin–orbit coupling is left out, which can move the gradients at and beside U and I. In our tests it moved some heavy elements' by next to nothing, and Bi's in Bi₂Se₃ by over half.", "The gradients are those of the magnetic state, whose order, uneven filling of the orbitals or slight distortion can give a site a gradient or an asymmetry that the structure's symmetry forbids. Where it makes a site's atoms differ, the largest is given. An NQR line leaves out the hyperfine field of that order, which would split it.", "The remaining notes are on the crystal's structure and ground state.", "The ground state's moments on uranium are the spins alone, without the orbital moments that spin–orbit coupling brings. The real moments on uranium, and their order, may be quite different, or they may vanish.", "In our tests on UO₂, CeO₂ and CeF₃, the gap in r²SCAN+U was about 1 to 3 eV too narrow (against the measured gaps in Chen and Kaltsoyannis, J. Phys. Chem. C 126, 11426, 2022; Lukens et al., Chemical Science, 2023; and Itoh et al., Journal of Luminescence, 2009).", "With spin–orbit coupling a gap in r²SCAN+U is usually too narrow, so it needn't be nearer the real one than the gap without.", "r²SCAN+U can choose the wrong magnetic order, or give one to a crystal that really has none."], "caution": "The crystal's structure or ground state is in some doubt; see the notes after the results.", "values": {"sites": {"Na": {"Vzz_1e21_V_per_m2": -0.27, "asymmetry": 0.46, "isotope": "23Na", "quadrupole_coupling_size_MHz": 0.688, "highest_NQR_line_MHz": 0.356}, "U": {"Vzz_1e21_V_per_m2": null}, "I1": {"Vzz_1e21_V_per_m2": 20.7, "asymmetry": 0.32, "isotope": "127I", "quadrupole_coupling_size_MHz": 344, "highest_NQR_line_MHz": 101}, "I2": {"Vzz_1e21_V_per_m2": 20.3, "asymmetry": 0.4, "isotope": "127I", "quadrupole_coupling_size_MHz": 337, "highest_NQR_line_MHz": 98.2}, "Cl": {"Vzz_1e21_V_per_m2": 6.28, "asymmetry": 0.1, "Vzz_axis": "towards a neighbouring U", "isotope": "35Cl", "quadrupole_coupling_size_MHz": 12.4, "highest_NQR_line_MHz": 6.21}}}, "structure": {"cell": {"a": 7.584, "b": 12.308, "c": 7.458, "beta": 112.79}, "sites": [["Na", "2a", 0, 0, 0], ["U", "2b", 0, 0.217, 0.5], ["I", "4c", 0.2353, 0.209, 0.268], ["I", "4c", 0.2495, 0.0464, 0.7497], ["Cl", "4c", 0.2162, 0.3611, 0.721]], "relaxed_in": "r²SCAN+U (U = 1 eV on uranium)", "starting_structure": "a calculated one, made by putting other elements into a structure from the Materials Project or the Crystallography Open Database and relaxing it with the learned potential PET-OMat"}, "ground_state": {"method": "r²SCAN+U", "program": "dft", "energy_above_hull_meV_per_atom": 56, "magnetic_order": "antiferromagnetic"}, "notes_on_the_results": {"notes": ["In 10²¹ V/m², Vzz comes out as +10.2 (asymmetry 0.39) at U. That isn't given as a value, since the f shell may be partly filled, and this calculation can't be relied on for which of its orbitals are filled.", "Among the atoms of Cl, Vzz lies along 2 different directions.", "By Löwdin's projections, Cl's p orbital along the axis of Vzz holds 1.70 electrons, and the two across it 1.82 each on average. These counts move charge from anions to cations, so they compare only between sites with like neighbours, and to about 0.03 electron. In our tests an imbalance of under 0.2 electron followed the gradient poorly.", "The remaining notes are on the crystal's structure and ground state.", "The spins lie 7.2 Å or more apart and hardly couple, so they would be paramagnetic at all but the lowest temperatures.", "The electrons with a U may settle in several states, and this is the lowest that a search found in this cell."]}, "run_times": {"this_property": ["r²SCAN+U single point with electric field gradients (16 atoms, 75 k-points, spin-polarised): 34 s on 16 vCPUs (AMD EPYC).", "r²SCAN+U single point (16 atoms, 75 k-points, spin-polarised): 38 s on 16 vCPUs (AMD EPYC).", "Together these used 19 vCPU-minutes."]}}